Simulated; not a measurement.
{"material": "amorphous La₀.₆Ta₀.₄O₁.₉ on GaAs", "family": "amorphous insulators on silicon, germanium and other cubic channels", "design": {"channel": "GaAs", "host": "La", "guest": "Ta", "share": 0.4, "nitrogen": 0}, "what": "one cell of amorphous La₀.₆Ta₀.₄O₁.₉", "formula": "La19Ta13O61", "method": "Quenched from the melt with the learned potential PET-MAD, which also gave the vibrations, and relaxed with its cell in r²SCAN (our DFT code). The gap with vibrations is from one snapshot, so its difference from the gap at rest is noisy. A gap is at Γ. It passes over one filled level for every 20 anions, and up to as many empty ones that are spread over fewer than ten atoms. The optical permittivity is from r²SCAN in VASP.", "check_against_measurements": {"summary": "This method failed its check, against internal photoemission from one group on 12 channels and photoemission from seven groups on silicon. Between channels, a change in the insulator's conduction edge over the channel's valence edge was 0.68 eV off (root mean square), where 0.5 was allowed and predicting no change gives 0.70. A change of insulator was 0.69 eV off for electrons, against 0.64, and 0.87 for holes, against 0.92. Without silica, both were about twice as far off as predicting no change. Against internal photoemission, the conduction edges of insulators other than silica lay 0.5 eV too low on silicon, on average, and 0.5 eV too high on germanium. Barriers for holes were 0.7 eV too high on average, and Al₂O₃'s and HfO₂'s on silicon 0.9 to 2.3 eV too high. Nine of the alloy channels weren't compared, SiGe among them. The channel's gap, which the barrier for electrons subtracts, is unchecked, as are the density, the permittivity and the bonds.", "properties": {}}, "caveats": ["By our own rule, a cell is partly crystallised if its cations' strongest Bragg peak is over half a perfect crystal's. Glassy ones have 0.15 to 0.4 of it, and some lie between.", "The hybrid's gaps of these glasses can miss those of real films by about 2 eV either way. Silica's is 9.9 eV against a measured 8.9 (Afanas'ev and Stesmans, 2000)."], "quench_ps": 13.8, "partly_crystallised": false, "density_g_cm3": 6.805, "optical_permittivity_zz": 4.068, "gap_ev": {"r2scan": 4.248, "hse06": 5.29, "dielectric_dependent_pbe0": 6.015, "dielectric_dependent_pbe0_with_vibrations": 5.608}, "cations": {"La": {"anions_around": 7.316, "median_bond_angstrom": 2.522}, "Ta": {"anions_around": 5.692, "median_bond_angstrom": 1.964}}, "largest_force_left_ev_angstrom": 0.026, "structure_from_learned_potential": {"lattice_angstrom": [[11.313, 0.0, 0.0], [0.0, 11.313, 0.0], [0.0, 0.0, 11.313]], "sites_fractional": [["O", 0.2578, 0.3039, 0.48], ["La", 0.6392, 0.6848, 0.2382], ["O", 0.7842, 0.0992, 0.0783], ["La", 0.9186, 0.2269, 0.275], ["O", 0.7923, 0.7804, 0.507], ["O", 0.8412, 0.5325, 0.9507], ["O", 0.7709, 0.373, 0.6676], ["Ta", 0.6164, 0.4023, 0.7358], ["La", 0.9416, 0.9487, 0.0973], ["La", 0.8289, 0.169, 0.6229], ["O", 0.0112, 0.7328, 0.4282], ["O", 0.093, 0.3258, 0.9035], ["O", 0.4992, 0.8458, 0.7122], ["La", 0.4076, 0.15, 0.4823], ["O", 0.6283, 0.7234, 0.0036], ["O", 0.2136, 0.541, 0.2323], ["O", 0.8707, 0.7861, 0.9671], ["Ta", 0.4272, 0.8866, 0.345], ["O", 0.9222, 0.9962, 0.5523], ["La", 0.958, 0.4308, 0.7789], ["O", 0.5181, 0.2751, 0.2905], ["O", 0.7058, 0.3363, 0.0063], ["O", 0.9304, 0.0306, 0.3019], ["O", 0.0804, 0.5906, 0.028], ["O", 0.9801, 0.5047, 0.3912], ["Ta", 0.8755, 0.6363, 0.4688], ["O", 0.4416, 0.0827, 0.6823], ["O", 0.5646, 0.1687, 0.0498], ["Ta", 0.7334, 0.1791, 0.9411], ["O", 0.2049, 0.0816, 0.576], ["La", 0.0386, 0.6612, 0.2137], ["La", 0.402, 0.2127, 0.8717], ["La", 0.7504, 0.9705, 0.4036], ["O", 0.2277, 0.5341, 0.4568], ["O", 0.5686, 0.5179, 0.6181], ["O", 0.0412, 0.1423, 0.0652], ["O", 0.1088, 0.4228, 0.6176], ["Ta", 0.8035, 0.455, 0.1054], ["O", 0.0459, 0.6242, 0.7931], ["La", 0.1666, 0.3987, 0.0808], ["O", 0.0238, 0.2011, 0.7178], ["O", 0.2813, 0.5304, 0.9498], ["La", 0.2741, 0.9162, 0.7711], ["O", 0.2804, 0.2778, 0.7104], ["O", 0.2132, 0.0996, 0.872], ["Ta", 0.564, 0.993, 0.7481], ["O", 0.8732, 0.2256, 0.8714], ["O", 0.7299, 0.8736, 0.213], ["O", 0.2766, 0.6654, 0.7484], ["La", 0.6433, 0.3807, 0.4315], ["O", 0.1972, 0.8097, 0.9305], ["O", 0.741, 0.343, 0.23], ["O", 0.533, 0.0094, 0.3949], ["O", 0.4551, 0.5068, 0.4036], ["La", 0.6122, 0.7134, 0.5953], ["O", 0.4235, 0.3579, 0.0638], ["Ta", 0.7608, 0.6803, 0.9122], ["O", 0.6208, 0.2319, 0.8056], ["O", 0.6943, 0.0201, 0.8713], ["O", 0.4638, 0.0003, 0.8943], ["O", 0.1181, 0.323, 0.278], ["Ta", 0.5668, 0.3148, 0.1398], ["O", 0.0696, 0.8516, 0.2181], ["O", 0.5242, 0.3055, 0.5853], ["Ta", 0.0569, 0.1538, 0.9016], ["O", 0.0258, 0.2613, 0.482], ["La", 0.3609, 0.4471, 0.6134], ["O", 0.3132, 0.7498, 0.3865], ["O", 0.7513, 0.7443, 0.7608], ["La", 0.4771, 0.5533, 0.9754], ["O", 0.6499, 0.5329, 0.8382], ["La", 0.0869, 0.943, 0.4199], ["La", 0.6007, 0.9533, 0.0634], ["O", 0.1135, 0.8528, 0.6493], ["O", 0.9482, 0.385, 0.1222], ["La", 0.9177, 0.8781, 0.7185], ["O", 0.8282, 0.5996, 0.1857], ["O", 0.9791, 0.0054, 0.8702], ["O", 0.7275, 0.5743, 0.415], ["O", 0.9075, 0.5902, 0.6169], ["O", 0.4344, 0.6333, 0.1874], ["Ta", 0.1523, 0.231, 0.6154], ["O", 0.2995, 0.9889, 0.3799], ["O", 0.7674, 0.1959, 0.435], ["O", 0.458, 0.4073, 0.8079], ["Ta", 0.1153, 0.4015, 0.4222], ["Ta", 0.3447, 0.5976, 0.3208], ["La", 0.1334, 0.6559, 0.6017], ["O", 0.548, 0.7765, 0.4075], ["O", 0.4559, 0.8789, 0.1869], ["O", 0.614, 0.4904, 0.1285], ["O", 0.6868, 0.0013, 0.6311], ["Ta", 0.1742, 0.651, 0.8978]]}, "structure_after_r2scan": {"lattice_angstrom": [[11.297, -0.383, -0.074], [-0.383, 11.822, -0.253], [-0.074, -0.253, 10.921]], "sites_fractional": [["O", 0.258, 0.2924, 0.4823], ["La", 0.6463, 0.7008, 0.2406], ["O", 0.772, 0.1193, 0.1001], ["La", 0.9148, 0.2189, 0.2639], ["O", 0.7947, 0.781, 0.4002], ["O", 0.8472, 0.5402, 0.9744], ["O", 0.7822, 0.3623, 0.6843], ["Ta", 0.6215, 0.3868, 0.7426], ["La", 0.9065, 0.9526, 0.0901], ["La", 0.8421, 0.1594, 0.6326], ["O", 0.0296, 0.7173, 0.3763], ["O", 0.1083, 0.3139, 0.9231], ["O", 0.5155, 0.8381, 0.7166], ["La", 0.414, 0.1566, 0.4758], ["O", 0.6386, 0.7083, 0.0092], ["O", 0.2029, 0.5805, 0.2215], ["O", 0.8893, 0.7676, 0.9704], ["Ta", 0.4184, 0.8946, 0.3374], ["O", 0.9115, 0.9778, 0.5562], ["La", 0.9781, 0.4238, 0.8148], ["O", 0.5194, 0.2977, 0.3169], ["O", 0.7068, 0.3412, 0.0148], ["O", 0.9185, 0.0296, 0.3015], ["O", 0.0865, 0.5544, 0.9811], ["O", 0.968, 0.4872, 0.433], ["Ta", 0.8753, 0.6476, 0.4204], ["O", 0.4331, 0.0511, 0.6578], ["O", 0.5551, 0.1825, 0.0667], ["Ta", 0.7263, 0.1848, 0.953], ["O", 0.1904, 0.0725, 0.5829], ["La", 0.0462, 0.6894, 0.1493], ["La", 0.4017, 0.2149, 0.8897], ["La", 0.7353, 0.9763, 0.3988], ["O", 0.2265, 0.5144, 0.4435], ["O", 0.5838, 0.5003, 0.6279], ["O", 0.0261, 0.1384, 0.0783], ["O", 0.1206, 0.4075, 0.6302], ["Ta", 0.8112, 0.46, 0.122], ["O", 0.0536, 0.6087, 0.7635], ["La", 0.1814, 0.415, 0.095], ["O", 0.0314, 0.2013, 0.73], ["O", 0.3017, 0.5457, 0.952], ["La", 0.2616, 0.9424, 0.7624], ["O", 0.2915, 0.2649, 0.7166], ["O", 0.2091, 0.1001, 0.8889], ["Ta", 0.5592, 0.9886, 0.7453], ["O", 0.8731, 0.2175, 0.8855], ["O", 0.7091, 0.8897, 0.1859], ["O", 0.2862, 0.6199, 0.7152], ["La", 0.6849, 0.3744, 0.4554], ["O", 0.209, 0.7869, 0.9053], ["O", 0.7461, 0.3468, 0.2445], ["O", 0.5271, 0.0276, 0.3371], ["O", 0.4421, 0.5827, 0.4658], ["La", 0.5997, 0.691, 0.5789], ["O", 0.423, 0.3613, 0.0811], ["Ta", 0.7616, 0.6687, 0.9085], ["O", 0.6154, 0.2241, 0.815], ["O", 0.6798, 0.0253, 0.8876], ["O", 0.4472, 0.0122, 0.8892], ["O", 0.1105, 0.3348, 0.2819], ["Ta", 0.5683, 0.3267, 0.1596], ["O", 0.0553, 0.8727, 0.1919], ["O", 0.5389, 0.2961, 0.5954], ["Ta", 0.0542, 0.1502, 0.9121], ["O", 0.0235, 0.2429, 0.4865], ["La", 0.3605, 0.4465, 0.62], ["O", 0.3017, 0.7612, 0.3901], ["O", 0.7453, 0.7344, 0.7572], ["La", 0.4927, 0.5427, 0.9865], ["O", 0.665, 0.5243, 0.8475], ["La", 0.0727, 0.9373, 0.4066], ["La", 0.5654, 0.9794, 0.0813], ["O", 0.1175, 0.844, 0.6351], ["O", 0.9493, 0.3892, 0.12], ["La", 0.9231, 0.8574, 0.714], ["O", 0.8503, 0.5995, 0.2231], ["O", 0.9737, 0.0046, 0.8651], ["O", 0.7148, 0.5727, 0.4247], ["O", 0.9098, 0.6742, 0.5846], ["O", 0.4456, 0.6211, 0.2109], ["Ta", 0.1587, 0.2207, 0.6164], ["O", 0.2963, 0.9886, 0.3841], ["O", 0.772, 0.1921, 0.4408], ["O", 0.468, 0.3973, 0.8226], ["Ta", 0.098, 0.3931, 0.4421], ["Ta", 0.3352, 0.6156, 0.3357], ["La", 0.1258, 0.6572, 0.5704], ["O", 0.5471, 0.8129, 0.4088], ["O", 0.4221, 0.8623, 0.1731], ["O", 0.6266, 0.4923, 0.1486], ["O", 0.679, 0.0139, 0.6269], ["Ta", 0.1957, 0.6346, 0.8648]]}, "run_times": ["r²SCAN and HSE06 on the channel's crystal in our DFT code (8 atoms): 46 s on 16 vCPUs (Intel Xeon).", "melt, quench and vibrations of the glass with PET-MAD, 6 runs (93 atoms): 707 to 1,874 s each on 4 vCPUs (AMD EPYC, Intel Xeon).", "r²SCAN relaxation of the glass in our DFT code, 6 runs (93 atoms): 169 to 746 s each on 16 vCPUs (AMD EPYC, Intel Xeon).", "levels of the glass in our DFT code, once with HSE06 and twice with dielectric-dependent PBE0, 6 runs (93 atoms): 213 to 417 s each on 16 vCPUs (AMD EPYC, Intel Xeon).", "melt and quench of the insulator on the channel with PET-MAD, 10 runs (216 atoms): 436 to 1,145 s each on 16 vCPUs (AMD EPYC, Intel Xeon).", "r²SCAN relaxation of the stack in our DFT code, 10 runs (216 atoms): 222 to 1,142 s each on 16 vCPUs (AMD EPYC, Intel Xeon)."]}